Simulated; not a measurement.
{"formula": "NH6AsO4", "space_group": "I-42d", "property": "spin–orbit splittings at the band edges", "method": {"name": "r²SCAN with spin–orbit coupling", "program": "dft", "known_error": "In our tests on 11 semiconductors with no atom heavier than tellurium, r²SCAN's split-off energies were typically 5% under the measured ones (in Carrier and Wei, arXiv:cond-mat/0403409), while its gaps are usually too narrow, and its spin splittings have had only one test against measurement (Sakano et al., arXiv:1205.3005)."}, "notes": ["The bands, and so the gap, were made self-consistent with spin–orbit coupling, with no atom moved.", "Coordinates of k are in the reciprocal axes of the conventional cell.", "The remaining notes are on the crystal's structure and ground state.", "The gap in r²SCAN is typically 20 to 30% too narrow, by our tests."], "structure": {"cell": {"a": 7.913, "c": 7.03}, "sites": [["N", "4a", 0, 0, 0], ["H", "8d", 0.3586, 0.25, 0.125], ["H", "16e", 0.061, 0.5835, 0.1626], ["As", "4b", 0, 0, 0.5], ["O", "16e", 0.0983, 0.6457, 0.888]], "relaxed_in": "r²SCAN", "starting_structure": "a calculated one from the Materials Project"}, "values": {"r²SCAN_gap_without_the_coupling_eV": 4.92, "r²SCAN_gap_with_the_coupling_eV": 4.92, "valence_top_at": "near k = (0.27, 0.25, 0.01)", "conduction_bottom_at": "Γ", "valence_spin_splitting_meV": 9, "conduction_spin_splitting_meV": 0, "conduction_spin_splitting_coefficient_α_eV_Å": "under 0.05"}, "ground_state": {"method": "r²SCAN", "program": "dft", "energy_above_hull_meV_per_atom": 52, "magnetic_order": "none"}, "notes_on_the_results": {"notes": ["Without the coupling, neither edge is a threefold level that lies clear of the other bands, so no split-off energy is given.", "Spins at the valence edge: the band's two branches lie 8.5 meV apart. The edge is a valley away from the k-points at which time reversal makes them meet, so it has no linear coefficient.", "Spins at the conduction edge: the band's two branches lie within 1 meV of each other. Near Γ they have no splitting that is linear in k, or one with a coefficient under 0.05 eV Å.", "The remaining notes are on the crystal's structure and ground state.", "Another structure of this formula, one from the Materials Project in space group I-42d too but with its atoms arranged differently, lies 18 meV per atom below the crystal."]}, "run_times": {"this_property": ["r²SCAN+SOC single point with band energies (24 atoms, 45 k-points, with a search for the band edges over many further k-points): 29 s on 16 vCPUs (AMD EPYC)."]}}